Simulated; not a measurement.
{"formula": "IrF3", "space_group": "Fd-3m", "property": "phonon spectrum", "method": {"name": "harmonic phonons by finite displacements in r²SCAN", "program": "The DFT code for the forces and phonopy 4.13 for the interpolation, with our own scripts for the force constants and sums", "known_error": "In our tests of r²SCAN on insulators without moments, the highest optical frequency at Γ, without any longitudinal shift, was typically 1.3% from the measured one (91 crystals) and the entropy at 298 K 1.2% (62), with nine in ten within about 6 and 4%, but one soft polar mode was 30% too low."}, "notes": ["The force constants are from frozen waves at 3 distinct wavevectors, on a superlattice that is at least 14 Å across.", "The LO–TO splitting is from Born charges and ε∞ found by perturbation theory with r²SCAN.", "The optical frequencies at Γ are without the shift of the longitudinal modes.", "The sums over the modes are given whether or not the crystal survives to each temperature, and leave out anharmonicity and thermal expansion.", "An instability between the calculated wavevectors could be missed, as could a weak one to a uniform strain.", "The Debye temperature is that of a Debye spectrum with the same mean frequency, and can lie far from the usual one, which rests on the sound waves.", "The dispersion's lines are in the reciprocal axes of the conventional cell, and run from Γ up to the wave that doubles the primitive cell. A point with * is interpolated, which is least sure for the lowest branches, and can make a real mode imaginary. At ζ = 0 the longitudinal modes have their shift for that direction.", "The values leave out spin–orbit coupling.", "The remaining notes are on the crystal's structure and ground state.", "In our tests on compounds of Rh, Ir, Pd, Pt or Au with oxygen or a halogen, the gap in r²SCAN was typically 30 to 50% narrower than HSE06's, which may itself be too wide.", "With spin–orbit coupling a gap in r²SCAN is usually too narrow, so it needn't be nearer the real one than the gap without."], "structure": {"origin_choice": 2, "cell": {"a": 10.303}, "sites": [["Ir", "16c", 0, 0, 0], ["F", "48f", 0.3316, 0.125, 0.125]], "relaxed_in": "r²SCAN", "starting_structure": "a calculated one from the Open Quantum Materials Database"}, "values": {"has_imaginary_modes": false, "highest_frequency_cm-1": 609, "optical_frequencies_at_gamma_cm-1": [77, 77, 77, 125, 125, 125, 133, 133, 151, 151, 151, 166, 166, 166, 231, 231, 231, 234, 256, 256, 256, 323, 323, 339, 339, 339, 365, 400, 460, 460, 460, 486, 486, 550, 550, 550, 554, 554, 554, 598, 598, 598, 604, 604, 604], "highest_longitudinal_frequency_at_gamma_cm-1": 606, "frequencies_at_zone_boundary_cm-1": {"X": [41, 41, 59, 59, 95, 95, 95, 95, 108, 108, 143, 143, 186, 186, 189, 189, 206, 206, 209, 209, 213, 213, 244, 244, 335, 335, 374, 374, 377, 377, 413, 413, 426, 426, 474, 474, 551, 551, 580, 580, 584, 584, 593, 593, 602, 602, 604, 604], "L": [50, 50, 64, 64, 72, 91, 91, 94, 109, 109, 146, 157, 157, 175, 192, 195, 195, 210, 213, 213, 215, 231, 248, 248, 331, 331, 345, 368, 386, 391, 391, 419, 419, 460, 477, 477, 550, 550, 554, 582, 582, 589, 589, 596, 598, 604, 604, 606]}, "dispersion_cm-1": {"(ζ, 0, 0)": {"ζ = 0": [0, 0, 0, 77, 77, 77, 125, 125, 125, 133, 133, 151, 151, 151, 166, 166, 168, 231, 231, 232, 234, 256, 256, 256, 323, 323, 339, 339, 339, 365, 400, 460, 460, 460, 486, 486, 550, 550, 554, 554, 554, 598, 598, 598, 604, 604, 604, 606], "ζ = 1/2*": [34, 34, 53, 64, 64, 108, 111, 111, 112, 119, 126, 155, 155, 168, 174, 179, 179, 223, 225, 226, 226, 236, 250, 250, 328, 338, 353, 353, 354, 366, 392, 446, 446, 465, 465, 482, 550, 550, 564, 564, 565, 595, 598, 598, 603, 603, 604, 604], "ζ = 1": [41, 41, 59, 59, 95, 95, 95, 95, 108, 108, 143, 143, 186, 186, 189, 189, 206, 206, 209, 209, 213, 213, 244, 244, 335, 335, 374, 374, 377, 377, 413, 413, 426, 426, 474, 474, 551, 551, 580, 580, 584, 584, 593, 593, 602, 602, 604, 604]}, "(ζ, ζ, 0)": {"ζ = 0": [0, 0, 0, 77, 77, 77, 125, 125, 125, 133, 133, 151, 151, 151, 166, 166, 168, 231, 231, 232, 234, 256, 256, 256, 323, 323, 339, 339, 339, 365, 400, 460, 460, 460, 486, 486, 550, 550, 554, 554, 554, 598, 598, 598, 604, 604, 604, 606], "ζ = 1/2*": [43, 45, 61, 63, 76, 82, 85, 108, 114, 144, 145, 146, 153, 169, 171, 185, 204, 205, 214, 224, 227, 230, 244, 247, 333, 343, 345, 363, 367, 386, 391, 421, 442, 461, 468, 475, 551, 558, 563, 567, 573, 588, 597, 597, 600, 602, 605, 608], "ζ = 1": [41, 41, 59, 59, 95, 95, 95, 95, 108, 108, 143, 143, 186, 186, 189, 189, 206, 206, 209, 209, 213, 213, 244, 244, 335, 335, 374, 374, 377, 377, 413, 413, 426, 426, 474, 474, 551, 551, 580, 580, 584, 584, 593, 593, 602, 602, 604, 604]}, "(ζ, ζ, ζ)": {"ζ = 0": [0, 0, 0, 77, 77, 77, 125, 125, 125, 133, 133, 151, 151, 151, 166, 166, 168, 231, 231, 232, 234, 256, 256, 256, 323, 323, 339, 339, 339, 365, 400, 460, 460, 460, 486, 486, 550, 550, 554, 554, 554, 598, 598, 598, 604, 604, 604, 606], "ζ = 1/4*": [28, 28, 48, 75, 75, 89, 101, 101, 123, 123, 148, 149, 160, 160, 171, 175, 175, 225, 225, 225, 232, 242, 251, 251, 330, 330, 342, 355, 355, 366, 394, 449, 449, 460, 480, 480, 550, 550, 554, 565, 565, 597, 597, 598, 600, 604, 604, 606], "ζ = 1/2": [50, 50, 64, 64, 72, 91, 91, 94, 109, 109, 146, 157, 157, 175, 192, 195, 195, 210, 213, 213, 215, 231, 248, 248, 331, 331, 345, 368, 386, 391, 391, 419, 419, 460, 477, 477, 550, 550, 554, 582, 582, 589, 589, 596, 598, 604, 604, 606]}}, "density_of_states": {"bin_width_cm-1": 40, "percent_of_modes": [1, 9, 8, 7, 9, 11, 4, 0, 7, 8, 4, 7, 0, 5, 12, 8]}, "mean_frequency_cm-1": 321, "mean_frequency_by_element_cm-1": {"Ir": 181, "F": 367}, "debye_temperature_of_the_mean_frequency_K": 615, "widest_gap_cm-1": 67, "branch_groups": [{"branches": 24, "range_cm-1": [0, 256], "kinetic_energy_percent": {"F": 58, "Ir": 42}}, {"branches": 12, "range_cm-1": [323, 486], "kinetic_energy_percent": {"F": 89, "Ir": 11}}, {"branches": 12, "range_cm-1": [550, 609], "kinetic_energy_percent": {"F": 95}}], "zero_point_energy_meV_per_atom": 59.6, "vibrational_free_energy_meV_per_atom": {"50 K": 59, "100 K": 57, "200 K": 45, "298 K": 25, "600 K": -74, "1000 K": -260}, "vibrational_entropy_J_per_K_mol_atoms": {"50 K": 2.5, "100 K": 7.1, "200 K": 15.9, "298 K": 23.1, "600 K": 38.4, "1000 K": 50.6}, "isochoric_heat_capacity_J_per_K_mol_atoms": {"50 K": 4.3, "100 K": 9.3, "200 K": 16.2, "298 K": 19.8, "600 K": 23.4, "1000 K": 24.4}, "isochoric_specific_heat_at_298_K_J_per_g_K": 0.318, "mean_on_site_force_constant_N_per_m": {"Ir": 609, "F": 188}, "rms_displacement_along_one_axis_at_298_K_Å": {"Ir": 0.078, "F": 0.121}, "rms_displacement_along_one_axis_at_0_K_Å": {"Ir": 0.029, "F": 0.062}}, "ground_state": {"method": "r²SCAN", "program": "dft", "energy_above_hull_meV_per_atom": 26, "magnetic_order": "none"}, "notes_on_the_results": {"notes": ["The zone's boundary is listed only where a wave doubles the cell. The softest mode there has 54% of its kinetic energy on Ir and 46% on F. F moves furthest.", "The remaining notes are on the crystal's structure and ground state.", "The crystal lies 26 meV per atom above another structure of this formula, a measured one (COD 2310601) in space group R-3c."]}, "run_times": {"this_property": ["r²SCAN single point (16 atoms, 128 k-points): 5 s on 4 vCPUs (AMD EPYC).", "r²SCAN single point, 14 runs: from 8 s (16 atoms, 128 k-points) to 2.0 min (32 atoms, 64 k-points) on 16 vCPUs, summing to 8.5 min.", "r²SCAN DFPT permittivity and Born charges with their ground state (16 atoms, 4×4×4 k-mesh, further k-points of its own for the field's response): 18 s on 16 vCPUs (Intel Xeon).", "phonopy, phonon spectrum and thermal properties from given force constants (16 atoms): 4 s on 4 vCPUs (Intel Xeon).", "phonopy, phonon density of states from given force constants (16 atoms): 2 s on 4 vCPUs (Intel Xeon).", "phonopy, phonon dispersion from given force constants (16 atoms): 2 s on 4 vCPUs (Intel Xeon).", "Together these used 2.4 vCPU-hours."]}}